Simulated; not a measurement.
{"formula": "LaIrSn3", "space_group": "I4mm", "property": "relaxed structure and formation energy", "method": {"name": "r²SCAN", "program": "dft", "known_error": "On alloys and other crystals with few anions or none in our tests, it missed measured formation enthalpies by 0.05 eV per atom and volumes by 1.5% on average. Its competing phases and elements may have used any of our builds. Put on one zero, their energies agreed within 0.13 meV per atom in nine of ten, but about one magnetic run in fifty ended in another state."}, "notes": ["A learned potential took the relaxation's first steps, and DFT finished it. No distortion of lower symmetry was looked for, except any that an order of spins or orbitals brings, so the crystal may be unstable against one.", "The values with spin–orbit coupling rest on a further run, with no atom moved. All the others leave it out.", "The hull is built from a list of measured and predicted phases of these elements, in the same method. Most of those were relaxed by a learned potential and then loosely by DFT, which in a few left the potential's cell as it was.", "In our tests the cohesive energies of 22 transition metals missed by 0.4 eV per atom on average, and a compound carries its elements' errors in proportion.", "The states at the Fermi level are averaged over about 0.1 eV.", "A label such as Sn1 counts that element's sites, in the structure's order.", "The formation energy is relative to double hcp La, fcc Ir and grey Sn.", "Our list of phases has no other structure of this formula, so none was compared.", "r²SCAN puts grey tin, the reference for Sn, about 0.1 eV per atom too far below white tin, the metal (against the real difference in Mehl et al., arXiv:2010.07168). So a metal's formation energy can be about 0.1 eV too high for each Sn atom, as our fit to measured intermetallics also finds, with a wide scatter. That changes its energy above the hull only where elemental Sn is a competing phase."], "values": {"formation_energy_eV_per_atom": -0.629, "energy_above_hull_meV_per_atom": 29, "cohesive_energy_eV_per_atom": 4.8, "band_gap_eV": 0.0, "states_at_fermi_level_per_eV_per_atom": 0.31, "unenhanced_sommerfeld_coefficient_mJ_per_K2_per_mol_of_atoms": 0.74, "density_g_per_cm3": 9.03, "volume_Å3_per_atom": 25.27, "magnetic_order": "none", "formation_energy_with_spin_orbit_eV_per_atom": -0.622, "band_gap_with_spin_orbit_eV": 0.0, "states_at_fermi_level_with_spin_orbit_per_eV_per_atom": 0.3, "dimensions_of_bonding": 3, "is_polar": true, "nearest_neighbours_Å": {"Ir–Sn": 2.54, "La–Sn": 3.46}, "neighbours": {"La": "12 Sn (4 at 3.46, 4 at 3.53 and 4 at 3.76 Å) and 5 Ir (1 at 3.63 and 4 at 3.87 Å)", "Ir": "5 Sn (1 at 2.54 and 4 at 2.61 Å) and 5 La (1 at 3.63 and 4 at 3.87 Å)", "Sn1": "1 Ir at 2.54 Å, 4 Sn at 3.07 Å and 4 La at 3.46 Å", "Sn2": "2 Ir at 2.61 Å (133° apart), 6 Sn (2 at 3.07 and 4 at 3.39 Å) and 4 La (2 at 3.53 and 2 at 3.76 Å)"}, "lowest_mixture_of_other_formulas": [{"formula": "La2IrSn4", "space_group": "Pnma", "share_of_atoms": 0.382, "formation_energy_eV_per_atom": -0.782, "structure_is_by_analogy": true}, {"formula": "La3Ir4Sn13", "space_group": "Pm-3n", "share_of_atoms": 0.364, "formation_energy_eV_per_atom": -0.564, "structure_is_from": "the Materials Project"}, {"formula": "LaIr2Sn4", "space_group": "Pnma", "share_of_atoms": 0.255, "formation_energy_eV_per_atom": -0.604, "structure_is_by_analogy": true}], "energy_above_that_mixture_meV_per_atom": 29}, "structure": {"cell": {"a": 4.794, "c": 10.992}, "sites": [["La", "2a", 0, 0, 0], ["Ir", "2a", 0, 0, 0.3304], ["Sn", "2a", 0, 0, 0.5618], ["Sn", "4b", 0, 0.5, 0.2361]], "relaxed_in": "r²SCAN", "before_relaxation": {"source": "a calculated one from the Alexandria database", "space_group": "I4mm", "cell": {"a": 4.812, "c": 11.073}, "sites": [["La", "2a", 0, 0, 0], ["Ir", "2a", 0, 0, 0.3318], ["Sn", "2a", 0, 0, 0.5626], ["Sn", "4b", 0, 0.5, 0.2367]]}}, "notes_on_the_results": {"notes": ["The relaxed crystal is itself among the listed phases, one built by analogy with a form of LaIrGe₃.", "No lower state came from starting with parallel or opposed spins."]}, "run_times": {"relaxation_and_ground_state": ["The learned potential PET-MAD, first guess at the structure, which DFT may not use (5 atoms): 11 s on 4 vCPUs (AMD EPYC).", "r²SCAN single point, 8 runs: from 11 s (5 atoms, 256 k-points, light settings) to 41 s (10 atoms, 128 k-points, spin-polarised, light settings) on 4 vCPUs (Intel Xeon), summing to 3.0 min.", "r²SCAN single point (10 atoms, 128 k-points, spin-polarised, light settings): 12 s on 16 vCPUs (Intel Xeon).", "r²SCAN relaxation (5 atoms, 288 k-points, 5 steps): 33 s on 4 vCPUs (Intel Xeon).", "r²SCAN single point with band energies (5 atoms, 400 k-points, bands at 153 k-points): 40 s on 4 vCPUs (Intel Xeon).", "r²SCAN single point with density of states (5 atoms, 147 k-points, 1,176-point k-mesh for the density of states): 33 s on 4 vCPUs (Intel Xeon).", "r²SCAN+SOC single point with density of states (5 atoms, 147 k-points, 1,176-point k-mesh for the density of states): 9 s on 16 vCPUs (AMD EPYC).", "Together these used 25 vCPU-minutes."]}}